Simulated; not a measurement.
{"formula": "Ca2Fe2O5", "space_group": "Pnma", "property": "the elastic constants, and the bulk, shear and Young's moduli, in a hybrid", "method": {"name": "small strains in a hybrid, starting from the crystal as relaxed in r²SCAN0", "program": "dft", "run_in": "r²SCAN0", "as_run": ["The DFT code strained the relaxed crystal in r²SCAN0. Its stresses aren't corrected for its coarse k-mesh, since r²SCAN may not hold this insulator's state."], "in_general": "The crystal is strained slightly along each independent direction, in the hybrid that relaxed it and its own magnetic order. Each cell's atoms are relaxed on a coarse k-mesh, and r²SCAN's change of stress on a fine one corrects for that, except in a magnetic or correlated insulator, or where a strain nearly closes r²SCAN's gap. The moduli are Hill's means at 0 K. The DFT code relaxes the crystal and each strained cell's atoms, and gives the stresses. Our own scripts combine them and fit the constants."}, "caution": "Some of these results are doubtful; see the notes after them.", "structure": {"cell": {"a": 5.409, "b": 14.629, "c": 5.571}, "sites": [["Ca", "8d", 0.0231, 0.1076, 0.4768], ["Fe", "4a", 0, 0, 0], ["Fe", "4c", 0.0539, 0.25, 0.9344], ["O", "4c", 0.4007, 0.25, 0.8729], ["O", "8d", 0.0269, 0.6406, 0.9259], ["O", "8d", 0.2342, 0.5165, 0.2657]], "relaxed_in": "r²SCAN0", "starting_structure": "a measured one from the Crystallography Open Database"}, "values": {"bulk_modulus_in_GPa": 147, "shear_modulus_in_GPa": 67, "Young's_modulus_in_GPa": 175}, "notes_on_the_results": {"notes": ["The DFT code strained the relaxed crystal in r²SCAN0. Its stresses aren't corrected for its coarse k-mesh, since r²SCAN may not hold this insulator's state.", "Elastic constants in GPa (atoms relaxed under strains of about 1%, x along a and y in the plane of a and b): C₁₁ = 231, C₁₂ = 99.8, C₁₃ = 97.5, C₂₂ = 222, C₂₃ = 116, C₃₃ = 247, C₄₄ = 76.9, C₅₅ = 60.4, C₆₆ = 72.8.", "A polycrystal, by Hill's mean: bulk modulus 147 GPa, shear modulus 67.4 GPa, Young's modulus 175 GPa, Poisson's ratio 0.30."]}, "run_times": {"this_calculation": ["r²SCAN0 relaxation in a fixed cell for the elastic constants, 7 runs (36 atoms, 12 k-points, spin-polarised): from 14 min (4 steps) to 48 min (7 steps) on 16 vCPUs, summing to 3.4 h."]}}